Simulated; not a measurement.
{"formula": "ZnInF4", "space_group": "P1", "property": "Raman spectrum", "method": {"name": "harmonic modes at Γ, from force constants, Born charges and Raman tensors by perturbation theory in r²SCAN, with Placzek's formula for a powder's areas at 532 nm and 300 K, off resonance", "program": "The DFT code, with our own scripts for the modes, their symmetries and their areas", "known_error": "In our tests on 40 insulators, half of 110 measured Raman lines were met within 1.4%, and nine in ten within 7%; the line of largest area was the one that is measured strongest in 8 of 10 crystals (whose spectra we took from memory), and no efficiency was set against a measured one."}, "notes": ["Strongest means of largest area. Widths aren't calculated, and a narrow line may stand taller.", "Only a few kinds of bond are examined in naming a mode's motion, so it may also stretch others.", "Stability away from Γ wasn't calculated.", "The remaining notes are on the crystal's structure and ground state.", "The gap of a halide in r²SCAN is typically 25 to 35% too narrow, by our tests."], "values": {"lines_allowed_by_symmetry": 33, "strongest_line_cm-1": 203, "strongest_line_percent_of_area": 25, "strongest_line_efficiency_1e-9_per_cm_per_sr": 140, "total_efficiency_1e-9_per_cm_per_sr": 560, "lines": [{"frequency_cm-1": 62, "symmetry": "A", "area_percent_of_strongest": 3, "kinetic_energy_and_motion": "Zn 42%, In 30%, F 28%"}, {"frequency_cm-1": 78, "symmetry": "A", "area_percent_of_strongest": 14, "kinetic_energy_and_motion": "In 52%, Zn 31%, F 17%"}, {"frequency_cm-1": 86, "symmetry": "A", "area_percent_of_strongest": 16, "kinetic_energy_and_motion": "In 53%, F 39%"}, {"frequency_cm-1": 107, "symmetry": "A", "area_percent_of_strongest": 14, "kinetic_energy_and_motion": "F 52%, In 33%, Zn 15%"}, {"frequency_cm-1": 120, "symmetry": "A", "area_percent_of_strongest": 13, "kinetic_energy_and_motion": "F 53%, Zn 36%"}, {"frequency_cm-1": 130, "symmetry": "A", "area_percent_of_strongest": 15, "kinetic_energy_and_motion": "F 62%, Zn 22%, In 17%"}, {"frequency_cm-1": 136, "symmetry": "A", "area_percent_of_strongest": 6, "kinetic_energy_and_motion": "F 63%, Zn 27%"}, {"frequency_cm-1": 138, "symmetry": "A", "area_percent_of_strongest": 10, "kinetic_energy_and_motion": "F 78%, Zn 16%"}, {"frequency_cm-1": 157, "symmetry": "A", "area_percent_of_strongest": 17, "kinetic_energy_and_motion": "In 54%, F 23%, Zn 23%"}, {"frequency_cm-1": 159, "symmetry": "A", "area_percent_of_strongest": 13, "kinetic_energy_and_motion": "F 72%"}, {"frequency_cm-1": 171, "symmetry": "A", "area_percent_of_strongest": 8, "kinetic_energy_and_motion": "F 58%, Zn 31%"}, {"frequency_cm-1": 185, "symmetry": "A", "area_percent_of_strongest": 48, "kinetic_energy_and_motion": "F 53%, In 38%"}, {"frequency_cm-1": 199, "symmetry": "A", "area_percent_of_strongest": 19, "kinetic_energy_and_motion": "F 50%, Zn 38%"}, {"frequency_cm-1": 203, "symmetry": "A", "area_percent_of_strongest": 100, "kinetic_energy_and_motion": "F 74%, In 19%"}, {"frequency_cm-1": 215, "symmetry": "A", "area_percent_of_strongest": 6, "kinetic_energy_and_motion": "F 54%, Zn 29%, In 17%"}, {"frequency_cm-1": 219, "symmetry": "A", "area_percent_of_strongest": 7, "kinetic_energy_and_motion": "F 81%, Zn 15%"}, {"frequency_cm-1": 229, "symmetry": "A", "area_percent_of_strongest": 30, "kinetic_energy_and_motion": "F 56%, In 31%"}, {"frequency_cm-1": 232, "symmetry": "A", "area_percent_of_strongest": 8, "kinetic_energy_and_motion": "F 83%"}, {"frequency_cm-1": 243, "symmetry": "A", "area_percent_of_strongest": 10, "kinetic_energy_and_motion": "F 52%, Zn 34%"}, {"frequency_cm-1": 258, "symmetry": "A", "area_percent_of_strongest": 2, "kinetic_energy_and_motion": "F 90%"}, {"frequency_cm-1": 268, "symmetry": "A", "area_percent_of_strongest": 2, "kinetic_energy_and_motion": "F 85%"}, {"frequency_cm-1": 283, "symmetry": "A", "area_percent_of_strongest": 2, "kinetic_energy_and_motion": "F 88%"}, {"frequency_cm-1": 293, "symmetry": "A", "area_percent_of_strongest": 3, "kinetic_energy_and_motion": "F 72%, Zn 21%; stretches Zn–F"}, {"frequency_cm-1": 307, "symmetry": "A", "area_percent_of_strongest": 2, "kinetic_energy_and_motion": "F 85%"}, {"frequency_cm-1": 325, "symmetry": "A", "area_percent_of_strongest": 2, "kinetic_energy_and_motion": "F 97%; stretches Zn–F"}, {"frequency_cm-1": 331, "symmetry": "A", "area_percent_of_strongest": 5, "kinetic_energy_and_motion": "F 93%"}, {"frequency_cm-1": 354, "symmetry": "A", "area_percent_of_strongest": 7, "kinetic_energy_and_motion": "F 97%; stretches Zn–F"}, {"frequency_cm-1": 385, "symmetry": "A", "area_percent_of_strongest": 3, "kinetic_energy_and_motion": "F 95%; stretches Zn–F"}, {"frequency_cm-1": 405, "symmetry": "A", "area_percent_of_strongest": 4, "kinetic_energy_and_motion": "F 93%"}, {"frequency_cm-1": 418, "symmetry": "A", "area_percent_of_strongest": 6, "kinetic_energy_and_motion": "F 92%; stretches Zn–F"}, {"frequency_cm-1": 437, "symmetry": "A", "area_percent_of_strongest": 7, "kinetic_energy_and_motion": "F 95%; stretches Zn–F"}, {"frequency_cm-1": 493, "symmetry": "A", "area_percent_of_strongest": "<1", "kinetic_energy_and_motion": "F 83%, Zn 17%; stretches Zn–F"}, {"frequency_cm-1": 501, "symmetry": "A", "area_percent_of_strongest": 4, "kinetic_energy_and_motion": "F 99%; stretches Zn–F"}], "optical_modes_by_where_symmetry_allows_them": {"Raman and infrared": "33A"}, "mean_electronic_permittivity": 3.19}, "structure": {"cell": {"a": 4.912, "b": 4.984, "c": 6.751, "alpha": 110.52, "beta": 101.36, "gamma": 95.63}, "sites": [["Zn", "1a", 0, 0, 0], ["Zn", "1a", 0.4452, 0.4657, 0.9308], ["In", "1a", 0.2564, 0.7707, 0.4523], ["In", "1a", 0.7116, 0.1981, 0.5235], ["F", "1a", 0.087, 0.0814, 0.7273], ["F", "1a", 0.2542, 0.3908, 0.1688], ["F", "1a", 0.3207, 0.4876, 0.6249], ["F", "1a", 0.3525, 0.8372, 0.0688], ["F", "1a", 0.6556, 0.1571, 0.9277], ["F", "1a", 0.8235, 0.5838, 0.8335], ["F", "1a", 0.8379, 0.5246, 0.4128], ["F", "1a", 0.9407, 0.9585, 0.2827]], "relaxed_in": "r²SCAN", "starting_structure": "a calculated one from the Alexandria database"}, "ground_state": {"method": "r²SCAN", "program": "dft", "energy_above_hull_meV_per_atom": 54, "magnetic_order": "none"}, "notes_on_the_results": {"notes": ["In the vibration at 203 cm⁻¹, with the largest move of an atom taken as 0.1 Å, the first-order changes of length include −0.04 to +0.08 Å for Zn–F (1.90 to 2.28 Å long, and changing most at 2.13), −0.02 to +0.04 Å for In–F (2.10 to 2.32 Å long, and changing most at 2.22) and +0.06 Å for In–In (2.77 Å long).", "For the three strongest lines, the sites with at least 15% of the kinetic energy are: F7 (17%) in the A line at 203 cm⁻¹; In1 (22%) and In2 (16%) in the A line at 185 cm⁻¹; In1 (19%) in the A line at 229 cm⁻¹. An element's sites are numbered in the structure's order.", "Polar modes are given at their transverse frequencies, with only the Raman area that is scattered within about 15 cm⁻¹ of those. Their longitudinal and oblique waves scatter at other frequencies, up to 542 cm⁻¹, and are left out of the lines, the total and the shares."]}, "run_times": {"this_property": ["r²SCAN DFPT Γ-point phonons, permittivity and Born charges with their ground state (12 atoms, 72 k-points, further k-points of its own for the field's response): 78 s on 16 vCPUs (Intel Xeon).", "r²SCAN DFPT Raman tensors and χ⁽²⁾ with their ground state (12 atoms, 48 k-points, 100-point k-mesh for the density and further k-points of its own for the field's response): 3.0 min on 16 vCPUs (Intel Xeon).", "Together these used 69 vCPU-minutes."]}}